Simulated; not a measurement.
{"material": "A free film of non-polar orthorhombic (Pbcn) HfO2 with (110) faces, 4 layers of cations thick, at its crystal's own lattice, with 3 × (H2O taken up) on each face of the cell", "series": ["A free film of non-polar orthorhombic (Pbcn) HfO2 with (110) faces, 4 layers of cations thick, at its crystal's own lattice, with both faces ended alike. What changes is the ending.", "A free film of non-polar orthorhombic (Pbcn) HfO2 with (110) faces, 4 layers of cations thick, at its crystal's own lattice, with n × (H2O taken up) on each face of the cell. What changes is the number n.", "A free film of a compound in the phase non-polar orthorhombic (Pbcn) with (110) faces, 4 layers of cations thick, at its crystal's own lattice, with 3 × (H2O taken up) on each face of the cell. What changes is the compound."], "method": "Plane-wave PAW DFT in VASP 6.6.1, with static nuclei and a 600 eV cutoff, on a neutral periodic film of Hf16O38H12 with 14 Å of vacuum and a dipole correction. It was cut from the crystal's r²SCAN+rVV10 structure (indexed on a cell of 4.899, 5.708 and 5.204 Å at 90.0°, 90.0° and 90.0°), with a face of 5.204 × 7.523 Å at 90.0°. Energies are on a 2×1 k-mesh that is shifted off Γ. Levels are on a 2×2 one with Γ, which can miss a band's edge, and so are HSE06's energies, as differences from r²SCAN+rVV10's. One-shot HSE06 is HSE06's energy and levels on r²SCAN+rVV10's orbitals, without self-consistency. There is no vibrational energy, substrate or electrode. The learned potential PET-MAD, with an electrostatic term of ours, relaxed 860 arrangements of a face on 2 cuts of the crystal, with the inside held, and then 64 whole films. It also relaxed 11 starts made from the forms that like films take at another thickness or strain, in a smaller cell or in a like compound. With steps from PET-MAD, r²SCAN+rVV10 relaxed 3 structures, and this is the lowest that keeps the phase. The others ended +0.05 and +0.10 eV from it. No larger cell was searched, and no other phase unless this film or a like one fell into it. Every atom was free, with no symmetry. The other functionals' values are single points on that structure and on its crystal's. By our own marks, a film keeps its phase if at most a twentieth of its middle layers' bonds break, as few are new, and as vectors they lie within 0.35 Å of the crystal's on average. A bond that moves by over 1.2 Å counts as broken.", "known_errors": ["r²SCAN+rVV10's adsorption energies of water, with no vibrations, against 10 heats measured on oxides' powders: 39% off on average (our mark is 25%), and 10 are too large in size; the changes between them are 59% off (mark 50%), and 26 of 33 go the right way. This missed our marks.", "r²SCAN+rVV10's adsorption energies of water and ammonia, with no vibrations, against 6 from thermal desorption off single faces of TiO2 and MgO: 24% off on average (our mark is 25%), and 5 are too large in size; the changes between them are 40% off (mark 50%), and 6 of 6 go the right way. This met our marks.", "r²SCAN+rVV10's surface energies with water, against 7 measured on powders: 62% off on average (our mark is 25%), and 0 are too large in size; the changes between them are 92% off (mark 50%), and 13 of 17 go the right way. This missed our marks.", "The crystals' ionisation energies in HSE06, one-shot or self-consistent, against 9 from photoemission on oxides and GaN: 7% off on average (our mark is 10%), and 3 are too large in size; the changes between them are 71% off (mark 50%), and 24 of 27 go the right way. This missed our marks.", "A search with twice the effort, from another seed, found a lower form, by over 0.02 J/m², in 3 of 34 films with an ending or moved ions that keep their phase. The largest gain was 0.09 J/m², or 8% of their mean surface energy.", "The records give the forms so found, but a film with no such start may have missed as much.", "With hydrogen on the faces, the levels depend on which of several nearly tied arrangements is lowest. In 33 of our first 94 watered films with several forms, those within 0.1 eV of each other differed by over 0.5 eV in the vacuum's step, and by up to 1.9 eV, or 30% of an ionisation energy.", "In PBEsol, Quantum ESPRESSO's energies for each area differ from VASP's by 1.1% on average, in 82 of our bare films.", "On average over the 348 of our bare HfO2 films that had both, one-shot HSE06 differs from self-consistent HSE06 by 0.3% in the energy for each area, +0.05 eV (+0.6%) in the ionisation energy and +0.13 eV (+2.5%) in the gap.", "Another code, our DFT code, with its own PAW files, puts the polar, antipolar and tetragonal crystals' r²SCAN+rVV10 energies over the monoclinic's within 2.1 meV per cation of VASP's, and within 3.5%."], "doubts": ["Some of these results are doubtful; see the notes after them."], "thickness_at_the_crystal's_density_nm": 1.49, "r²SCAN+rVV10_phase": "Of the 60 bonds that its middle has as cut, it has broken 0, and it has made 0 new. As vectors they lie 0.02 Å from the crystal's. The coordination there is 5.9. So it keeps its phase.", "energies": {"about": "The film's energy over that of its crystal and the gases, for the area of its two faces, so it's their mean. The cell takes up 6 H2O, as free molecules at 0 K.", "surface_energy_J_per_m2": {"r²SCAN+rVV10": -0.255, "r²SCAN": -0.305, "PBEsol": -0.355, "LDA": -0.588, "one-shot HSE06": -0.237}, "the_compound's_usual_phase": "monoclinic (P2₁/c)", "the_film's_energy_over_that_phase's_crystal_and_the_gases_meV_per_cation": {"r²SCAN+rVV10": 42.4, "r²SCAN": -0.4, "PBEsol": 24.7, "LDA": 5.2, "one-shot HSE06": -7.0}, "its_own_crystal's_part_of_that_meV_per_cation": {"r²SCAN+rVV10": 120.4, "r²SCAN": 92.7, "PBEsol": 133.1, "LDA": 184.9, "one-shot HSE06": 65.4}, "coverage": "7.66 × (H2O taken up) per nm²", "energy_of_the_change_from_the_bare_film_eV": {"for": "each (H2O taken up)", "r²SCAN+rVV10": -1.691, "r²SCAN": -1.562, "PBEsol": -1.486, "LDA": -1.8, "one-shot HSE06": -1.395, "methods_agree_on_the_sign": "yes"}}, "r²SCAN+rVV10_stress": {"about": "The film's stress beyond its crystal's, as the mean of its two faces. It's positive where a face would shrink, and x is along the cell's first axis.", "surface_stress_N_per_m": {"xx": -0.1, "yy": 0.75, "xy": -0.04}}, "levels_eV": {"the_top's_vacuum_over_the_bottom's": {"r²SCAN+rVV10": -0.01, "r²SCAN": -0.01, "PBEsol": -0.01, "LDA": -0.01}, "about_the_edges": "Against the vacuum beside each face. The film's own edges are its last filled and first empty levels, wherever in the film they lie. The crystal's edges are those of the bulk, placed by the mean potential at the middle layers' cations, so they leave out surface states and confinement.", "the_film's_own_edges": {"r²SCAN+rVV10": {"top": {"ionisation_energy": 7.46, "electron_affinity": 1.94}, "bottom": {"ionisation_energy": 7.47, "electron_affinity": 1.95}, "gap": 5.52}, "one-shot HSE06": {"top": {"ionisation_energy": 8.23, "electron_affinity": 1.47}, "bottom": {"ionisation_energy": 8.24, "electron_affinity": 1.48}, "gap": 6.76}}, "the_crystal's_edges": {"r²SCAN+rVV10": {"top": {"ionisation_energy": 7.45, "electron_affinity": 2.06}, "bottom": {"ionisation_energy": 7.46, "electron_affinity": 2.07}, "gap": 5.39}, "one-shot HSE06": {"top": {"ionisation_energy": 8.19, "electron_affinity": 1.59}, "bottom": {"ionisation_energy": 8.2, "electron_affinity": 1.6}, "gap": 6.59}}, "change_in_the_crystal's_ionisation_energy_from_the_bare_film_as_the_faces'_mean": {"r²SCAN+rVV10": 0.38, "one-shot HSE06": 0.38, "methods_agree_on_the_sign": "yes"}}, "r²SCAN+rVV10_structure": {"about": "Coordinations are Hoppe's effective ones, with their weighted bond lengths. An anion's charge is Bader's, with its hydrogens'. A face's anions are those down to 1.2 Å under its outer layer of cations.", "space_group_within_0.05_A": "P-1", "its_cut_leaves_two_like_faces": true, "the_crystal": {"coordination": 5.9, "bond_A": 2.081, "bader_charge_e": 2.67, "anions": ["8 O on 3 cations at 2.09 Å, -1.33 e"]}, "layers_of_cations_from_the_top": {"coordination": [5.8, 5.9, 5.9, 5.8], "bond_A": [2.078, 2.082, 2.082, 2.078], "bader_charge_e": [2.67, 2.67, 2.67, 2.67]}, "spacings_between_them_A": [3.714, 3.722, 3.713], "their_changes_from_the_crystal's_percent": [-0.1, 0.1, -0.1], "each_face's_anions_and_any_foreign_ones_inside": {"top": ["4 O on 3 cations at 2.09 Å, -1.33 e", "2 OH on 1 cation at 2.00 Å, -0.66 e", "2 OH on 2 cations at 2.13 Å, -0.69 e", "1 OH2 on 0 cations, +0.00 e"], "bottom": ["4 O on 3 cations at 2.09 Å, -1.33 e", "2 OH on 1 cation at 2.00 Å, -0.66 e", "2 OH on 2 cations at 2.13 Å, -0.69 e", "1 OH2 on 0 cations, +0.00 e"]}, "cell_A": [[5.204, 0.0, 0.0], [0.0, 7.523, 0.0], [0.0, 0.0, 31.8]], "fractional_positions": {"O": "0.7878 0.0788 0.7799; 0.3465 0.2678 0.7580; 0.0969 0.7366 0.7528; 0.9266 0.4315 0.7138; 0.5722 0.9322 0.7129; 0.0752 0.0497 0.6902; 0.4229 0.5499 0.6894; 0.5826 0.2389 0.6617; 0.9246 0.7383 0.6606; 0.0740 0.3554 0.6372; 0.4274 0.8595 0.6367; 0.5746 0.5053 0.5971; 0.9283 0.0063 0.5967; 0.0762 0.6250 0.5729; 0.4265 0.1256 0.5728; 0.5785 0.8130 0.5442; 0.9241 0.3129 0.5442; 0.4228 0.4331 0.5199; 0.0790 0.9331 0.5198; 0.9223 0.5804 0.4802; 0.5784 0.0805 0.4800; 0.0772 0.2007 0.4558; 0.4227 0.7006 0.4558; 0.5748 0.3880 0.4272; 0.9251 0.8886 0.4271; 0.0729 0.5073 0.4032; 0.4267 0.0084 0.4029; 0.5738 0.6541 0.3632; 0.9272 0.1581 0.3628; 0.0766 0.7753 0.3394; 0.4185 0.2748 0.3382; 0.5783 0.9636 0.3105; 0.9260 0.4639 0.3097; 0.4291 0.5813 0.2870; 0.0747 0.0822 0.2861; 0.9047 0.7769 0.2472; 0.6548 0.2454 0.2420; 0.2137 0.4340 0.2201", "H": "0.6446 0.1629 0.7768; 0.3272 0.3683 0.7764; 0.0050 0.8106 0.7724; 0.9408 0.1441 0.7719; 0.6596 0.9706 0.7392; 0.9408 0.5253 0.7350; 0.0606 0.9884 0.2650; 0.3418 0.5427 0.2608; 0.0608 0.3688 0.2281; 0.9966 0.7028 0.2276; 0.6743 0.1450 0.2236; 0.3570 0.3500 0.2233", "Hf": "0.2475 0.7907 0.6968; 0.2573 0.2886 0.6963; 0.7478 0.4996 0.6542; 0.7551 0.9980 0.6538; 0.2487 0.3649 0.5798; 0.2530 0.8649 0.5796; 0.7501 0.5717 0.5375; 0.7516 0.0721 0.5372; 0.2497 0.4415 0.4628; 0.2512 0.9419 0.4625; 0.7482 0.6487 0.4204; 0.7526 0.1487 0.4202; 0.2461 0.5157 0.3462; 0.2534 0.0141 0.3457; 0.7439 0.2250 0.3037; 0.7538 0.7228 0.3032"}}, "notes_on_the_results": {"doubts": ["Some of its molecules are on no cation, and can turn at little cost, so its levels and the vacuum's step are those of just one of many nearly tied arrangements."]}, "run_times": ["a search of the faces with the learned potential PET-MAD, 7 runs (48 to 66 atoms): 159 to 636 s each on 16 vCPUs (AMD EPYC, Intel Xeon).", "relaxations with the learned potential PET-MAD, 5 runs (48 to 66 atoms): 22 to 93 s each on 8 vCPUs (AMD EPYC, Intel Xeon).", "a film's PBEsol single point in Quantum ESPRESSO (48 atoms): 545 s on 16 vCPUs (AMD EPYC).", "a crystal's PBEsol single point in Quantum ESPRESSO (12 atoms): 69 s on 8 vCPUs (Intel Xeon)."]}